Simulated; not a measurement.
{"formula": "SrRh3Ga2", "space_group": "P6/mmm", "property": "electric field gradients and quadrupole couplings", "method": {"name": "r²SCAN", "program": "dft", "known_error": "In our tests on 74 crystals, 83 quadrupole couplings of various elements lay typically 10% from the measured ones, and within 25% four times in five, though small ones can be far off."}, "notes": ["The gradients are for atoms at rest. Vzz is the tensor's principal value of largest size. A coupling is the size of eQVzz/h, for the isotope's tabulated quadrupole moment Q (Stone, IAEA, INDC(NDS)-0833, 2021)."], "caution": "Some of these results are doubtful; see the notes after them.", "structure": {"cell": {"a": 5.689, "c": 3.779}, "sites": [["Sr", "1a", 0, 0, 0], ["Rh", "3g", 0.5, 0, 0.5], ["Ga", "2c", "1/3", "2/3", 0]], "relaxed_in": "r²SCAN", "starting_structure": "a calculated one from the Open Quantum Materials Database"}, "values": {"sites": {"Sr": {"Vzz_1e21_V_per_m2": 3.49, "asymmetry": 0.0, "isotope": "87Sr", "quadrupole_coupling_size_MHz": 25.7, "highest_NQR_line_MHz": 4.29}, "Rh": {"Vzz_1e21_V_per_m2": -6.46, "asymmetry": 0.8}, "Ga": {"Vzz_1e21_V_per_m2": -8.83, "asymmetry": 0.0, "Vzz_axis": "along c", "isotope": "69Ga", "quadrupole_coupling_size_MHz": 36.5, "highest_NQR_line_MHz": 18.3}}}, "ground_state": {"method": "r²SCAN", "program": "dft", "energy_above_hull_meV_per_atom": 0, "magnetic_order": "none"}, "notes_on_the_results": {"notes": ["By Löwdin's projections, Ga's p orbital along the axis of Vzz holds 0.80 electrons, and the two across it 0.66 each on average. These counts move charge from anions to cations, so they compare only between sites with like neighbours, and to about 0.03 electron. In our tests an imbalance of under 0.2 electron followed the gradient poorly.", "At Sr and Rh, a coarser mesh of k-points may change the gradient by up to a quarter, or by 0.04 × 10²¹ V/m² where it is small."]}, "run_times": {"this_property": ["r²SCAN single point with electric field gradients (6 atoms, 4,950 k-points): 10 s on 16 vCPUs (AMD EPYC).", "r²SCAN single point with electric field gradients (6 atoms, 2,057 k-points): 16 s on 4 vCPUs (AMD EPYC).", "r²SCAN single point (6 atoms, 1,053 k-points): 14 s on 4 vCPUs (AMD EPYC).", "Together these used 4.7 vCPU-minutes."]}}